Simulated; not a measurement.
{"formula": "BaSc2Si3O10", "space_group": "P2_1/m", "property": "dielectric response", "method": {"name": "r²SCAN perturbation theory, at 0 K", "program": "dft", "known_error": "In our tests against measurements, in r²SCAN, electronic permittivities under 5, in transition metals' compounds, were typically 10% off (4 crystals), and static ones under 20 were 4% off (85, mostly measured at room temperature)."}, "notes": ["The indices and the reflectance, at normal incidence, hold well below the gap and above the vibrations, and the polarisability is by Clausius and Mossotti's relation. A single permittivity is a mean over directions, and the single index and the reflectance follow from the mean electronic permittivity. The principal indices are listed lowest first, and the birefringence is their spread.", "Tensors have x along a and y in the plane of a and b, and a Born tensor is that of the atom at its site's listed position, with a row for each direction of the field. An element's sites are numbered in the structure's order.", "The listed frequencies are harmonic, at Γ and transverse, with each degenerate set given once. Stability away from Γ wasn't calculated.", "The remaining notes are on the crystal's structure and ground state.", "The gap in r²SCAN is typically 20 to 30% too narrow, by our tests."], "structure": {"cell": {"a": 5.281, "b": 11.948, "c": 6.602, "beta": 107.19}, "sites": [["Ba", "2e", 0.2396, 0.25, 0.4758], ["Sc", "4f", 0.1518, 0.6018, 0.1777], ["Si", "2e", 0.427, 0.25, 0.0121], ["Si", "4f", 0.3028, 0.5537, 0.7104], ["O", "2e", 0.1238, 0.25, 0.8614], ["O", "2e", 0.6539, 0.25, 0.8928], ["O", "4f", 0.102, 0.5424, 0.8577], ["O", "4f", 0.1482, 0.6116, 0.4865], ["O", "4f", 0.4566, 0.0608, 0.6989], ["O", "4f", 0.4587, 0.1424, 0.1686]], "relaxed_in": "r²SCAN", "starting_structure": "a measured one from the Crystallography Open Database"}, "values": {"static_permittivity": 10.2, "electronic_permittivity": 3.25, "ionic_permittivity": 6.91, "refractive_index": 1.8, "principal_refractive_indices": [1.78, 1.797, 1.827], "birefringence": 0.046, "reflectance_below_the_gap": 0.082, "electronic_polarisability_Å3_per_formula_unit": 20.3, "static_permittivity_tensor": [[10.5, 0, 0.16], [0, 10.4, 0], [0.16, 0, 9.58]], "electronic_permittivity_tensor": [[3.29, 0, -0.05], [0, 3.17, 0], [-0.05, 0, 3.27]], "born_charges_e": [{"site": "Ba", "mean": 2.72, "tensor": [[2.75, 0, -0.16], [0, 2.85, 0], [-0.18, 0, 2.55]]}, {"site": "Sc", "mean": 3.72, "tensor": [[3.9, 0.08, -0.09], [0.03, 3.45, 0.01], [-0.15, 0.08, 3.8]]}, {"site": "Si1", "mean": 3.36, "tensor": [[3.39, 0, 0.16], [0, 3.27, 0], [-0.15, 0, 3.44]]}, {"site": "Si2", "mean": 3.44, "tensor": [[3.37, -0.23, -0.2], [0.14, 3.35, -0.03], [0.08, -0.34, 3.6]]}, {"site": "O1", "mean": -2.02, "tensor": [[-2.47, 0, -0.37], [0, -1.89, 0], [-0.42, 0, -1.71]]}, {"site": "O2", "mean": -2.06, "tensor": [[-2.36, 0, 0.37], [0, -2.24, 0], [0.5, 0, -1.58]]}, {"site": "O3", "mean": -2.11, "tensor": [[-2.19, -0.42, 0.53], [-0.42, -1.79, -0.21], [0.5, -0.23, -2.34]]}, {"site": "O4", "mean": -2.11, "tensor": [[-1.75, 0.24, 0.23], [0.23, -1.57, 0.23], [0.12, 0.37, -3.01]]}, {"site": "O5", "mean": -2.01, "tensor": [[-2.39, -0.63, -0.35], [-0.58, -2.17, -0.03], [-0.27, -0.05, -1.47]]}, {"site": "O6", "mean": -1.93, "tensor": [[-1.6, 0.34, -0.12], [0.42, -2.26, 0.69], [-0.14, 0.62, -1.93]]}], "infrared_active_frequencies_cm-1": [85, 103, 106, 121, 127, 149, 172, 187, 219, 245, 251, 260, 277, 287, 293, 306, 328, 338, 342, 350, 361, 374, 375, 420, 445, 465, 469, 469, 503, 535, 539, 547, 577, 667, 712, 840, 843, 892, 903, 940, 966, 1001, 1023, 1026, 1086], "permittivity_that_each_adds": [0.69, 0.83, 0.06, 0.04, 0.47, 0.08, 0.06, 0.03, 0.02, 0.33, 0.2, 0.15, 0.33, 0.0, 0.14, 0.12, 0.01, 0.69, 0.21, 0.39, 0.43, 0.0, 0.04, 0.03, 0.02, 0.07, 0.01, 0.25, 0.19, 0.07, 0.1, 0.03, 0.07, 0.05, 0.0, 0.02, 0.11, 0.22, 0.01, 0.1, 0.0, 0.13, 0.02, 0.09, 0.01], "other_optical_frequencies_cm-1": [81, 91, 92, 131, 137, 151, 152, 161, 172, 184, 192, 224, 238, 240, 251, 261, 275, 287, 295, 326, 331, 358, 364, 367, 392, 397, 415, 433, 469, 471, 496, 511, 545, 550, 563, 581, 672, 720, 874, 891, 908, 913, 940, 969, 973, 976, 1050, 1051], "highest_polar_longitudinal_frequency_cm-1": 1099}, "ground_state": {"method": "r²SCAN", "program": "dft", "energy_above_hull_meV_per_atom": 0, "magnetic_order": "none"}, "notes_on_the_results": {"notes": ["Of the 6.91 that the ions add to the mean permittivity, 0.83 comes from the vibration at 103 cm⁻¹ (kinetic energy 69% Ba and 18% O), 0.69 from that at 85 cm⁻¹ (41% O, 27% Ba, 19% Sc and 14% Si) and 0.69 from that at 338 cm⁻¹ (51% O, 38% Sc and 11% Si). The polar vibrations' mean frequency, weighted by what each adds and taken over inverse squares, is 165 cm⁻¹.", "The lowest optical vibration's kinetic energy is 92% Ba, and the highest one's 68% O and 31% Si.", "The structure's symmetry forbids piezoelectricity."]}, "run_times": {"this_property": ["r²SCAN DFPT Γ-point phonons, permittivity and Born charges with their ground state (32 atoms, 24 k-points, further k-points of its own for the field's response): 81 s on 16 vCPUs (AMD EPYC)."]}}